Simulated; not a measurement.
{"formula": "Sr3Cu2O6", "space_group": "I4/mmm", "property": "electric field gradients and quadrupole couplings", "method": {"name": "r²SCAN", "program": "dft", "known_error": "In our tests on 74 crystals, none a known magnet or with a U, 83 quadrupole couplings lay typically 10% from the measured ones, but small ones can be far off, and in four salts with nearly degenerate d orbitals Fe's Mössbauer splittings were mostly 1.6 to 3 times too large."}, "notes": ["The gradients are for atoms at rest. Vzz is the tensor's principal value of largest size. A coupling is the size of eQVzz/h, for the isotope's tabulated quadrupole moment Q (Stone, IAEA, INDC(NDS)-0833, 2021). A site's number counts its element's sites in the structure's order.", "The gradients are those of the magnetic state, whose order, uneven filling of the orbitals or slight distortion can give a site a gradient or an asymmetry that the structure's symmetry forbids. Where it makes a site's atoms differ, the largest is given. An NQR line leaves out the hyperfine field of that order, which would split it.", "The remaining notes are on the crystal's structure and ground state.", "Without a U, r²SCAN can turn an insulating oxide or halide with moments into a metal.", "r²SCAN can give a metal moments that are too large, or that the real one lacks, and can choose the wrong order."], "caution": "Some of these results are doubtful; see the notes after them.", "values": {"sites": {"Sr1": {"Vzz_1e21_V_per_m2": -8.23, "asymmetry": 0.0, "isotope": "87Sr", "quadrupole_coupling_size_MHz": 60.7, "highest_NQR_line_MHz": 10.1}, "Sr2": {"Vzz_1e21_V_per_m2": -2.39, "asymmetry": 0.01, "isotope": "87Sr", "quadrupole_coupling_size_MHz": 17.6, "highest_NQR_line_MHz": 2.94}, "Cu": {"Vzz_1e21_V_per_m2": 2.29, "asymmetry": 0.07, "Vzz_axis": "along c (towards a neighbouring O)", "isotope": "63Cu", "quadrupole_coupling_size_MHz": 12.2, "highest_NQR_line_MHz": 6.1}, "O1": {"Vzz_1e21_V_per_m2": 12.8, "asymmetry": 0.0, "isotope": "17O", "quadrupole_coupling_size_MHz": 7.94, "highest_NQR_line_MHz": 2.38}, "O2": {"Vzz_1e21_V_per_m2": 13.5, "asymmetry": 0.54, "isotope": "17O", "quadrupole_coupling_size_MHz": 8.37, "highest_NQR_line_MHz": 2.39}}}, "structure": {"cell": {"a": 3.844, "c": 19.873}, "sites": [["Sr", "2a", 0, 0, 0], ["Sr", "4e", 0, 0, 0.1791], ["Cu", "4e", 0, 0, 0.401], ["O", "4e", 0, 0, 0.3035], ["O", "8g", 0, 0.5, 0.0861]], "relaxed_in": "r²SCAN", "starting_structure": "a calculated one from the Alexandria database"}, "ground_state": {"method": "r²SCAN", "program": "dft", "energy_above_hull_meV_per_atom": 62, "magnetic_order": "antiferromagnetic"}, "notes_on_the_results": {"notes": ["At Cu, a coarser mesh of k-points changes the gradient by 6%.", "By Löwdin's projections, Cu's d orbitals hold 9.13 electrons, and dxy + dx²−y² − (dxz + dyz)/2 − dz² is −0.12, with z along the axis of Vzz. These counts move charge from anions to cations, so they compare only between sites with like neighbours, and to about 0.03 electron. A positive imbalance makes Vzz more positive, but uneven p orbitals, which aren't counted, often outweigh it.", "At Sr1, Sr2, O1 and O2, a coarser mesh of k-points may change the gradient by up to a quarter, or by 0.04 × 10²¹ V/m² where it is small."]}, "run_times": {"this_property": ["r²SCAN single point with electric field gradients, 2 runs (22 atoms, spin-polarised): 38 s (320 k-points) and 58 s (672 k-points) on 16 vCPUs (AMD EPYC).", "r²SCAN single point (22 atoms, 320 k-points, spin-polarised): 44 s on 16 vCPUs (AMD EPYC).", "Together these used 37 vCPU-minutes."]}}